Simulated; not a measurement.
{"formula": "KTl2Cu2F7", "space_group": "I4/mmm", "property": "altermagnetism and spin splitting", "method": {"name": "r²SCAN+U (U = 3 eV on Cu)", "program": "dft", "known_error": "Its classing of a given order agreed with a second analysis for all 137 antiferromagnets in our tests, so it is as sure as the calculated order and structure."}, "notes": ["The values leave out spin–orbit coupling.", "The remaining notes are on the crystal's structure and ground state.", "In our tests on five chlorides and bromides, the gap in r²SCAN with a U was up to 1.5 eV too narrow. We have tested no fluoride, whose gap may be several eV too narrow.", "r²SCAN+U can choose the wrong magnetic order, or give one to a crystal that really has none.", "Where Cu is beyond divalent, the gap and the moments can be false: r²SCAN with a U gave both to LaCuO₃, whose films are paramagnetic metals (Wang et al., arXiv:2504.07369, 2025)."], "values": {"is_altermagnet": false, "largest_spin_moment_within_a_sphere_μB": 0.79}, "structure": {"cell": {"a": 4.162, "c": 21.214}, "sites": [["K", "2a", 0, 0, 0], ["Tl", "4e", 0, 0, 0.1806], ["Cu", "4e", 0, 0, 0.4094], ["F", "2b", 0, 0, 0.5], ["F", "4e", 0, 0, 0.3209], ["F", "8g", 0, 0.5, 0.0892]], "relaxed_in": "r²SCAN+U (U = 3 eV on Cu)", "starting_structure": "a calculated one from the Alexandria database"}, "ground_state": {"method": "r²SCAN+U", "program": "dft", "energy_above_hull_meV_per_atom": 15, "magnetic_order": "antiferromagnetic"}, "notes_on_the_results": {"notes": ["In the calculated order, spins are opposed in all of the Cu–Cu pairs at 3.85 Å and in all at 4.16 Å. The real crystal's pattern can be another.", "It isn't an altermagnet, since a translation takes one spin's atoms to the other's, which makes the two spins' bands the same at every k-point. None of the orders that were searched is one."]}}